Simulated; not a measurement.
{"formula": "CoFeCm2O6", "space_group": "P2_1/c", "property": "orbital make-up of the electronic states", "method": {"name": "r²SCAN+U (U = 2.3 eV on Co and 2.5 eV on Fe), with Löwdin's projections of the states", "program": "our DFT code", "known_error": "In our tests on eleven compounds of Cr to Ni, VASP's U, which acts on other orbitals than our DFT code's, gave the d states 1 to 9 points more of the valence edge, in one made the lowest empty state another band's, and moved the d states' centre up by up to 0.4 eV and the anion's p down by up to 0.6 in the five where those were compared, while another choice of orbitals often changes a share by 10 to 60% of itself."}, "notes": ["Our DFT code projects the states on free atoms' orbitals, made orthogonal by Löwdin's method, and our own script averages over energy, so counts and shares are approximate.", "A shell's centre is the mean energy of the middle 80% of its filled states, over all its element's atoms, and its marks are the means around their 10% and 90% points. Its count includes its share of the bonds, so a formally empty shell has one too.", "What a shell has below the lowest energy that is counted, as in the 2s bands of N, O and F, is left out, so its count can be short.", "Energies are from the valence-band top, and states are counted down to −12 eV. A shell may have gaps between its marks, so its centre is a mean and needn't be a level. Weight in a distant band can pull a mark far out, and the centre too.", "The U lowers the filled states of the shell that it acts on and raises the empty ones, so these figures depend on its size.", "In reality the 5f states of Cm are much changed by spin–orbit coupling and by correlation, which are left out, so their figures are only a rough guide.", "The shares of the highest filled and the lowest empty state are means over any states that are degenerate with them. Those within 0.3 eV can differ, since a flatter band nearby can outweigh that state.", "The rest of the states lies in shells that aren't named, such as most elements' outer s, or in no orbital, as between the atoms. Most metals' empty p shells aren't projected on, so their neighbours' counts and shares take in part of that weight.", "The d shell of Cm is wide enough to take in part of the neighbours' states, so its weight in the filled states can be too high.", "The remaining notes are on the crystal's structure and ground state.", "Nearly all the compounds of Cm from which the hull is built are copies of like elements' compounds, so a missing competing phase is likelier than usual.", "In our tests on oxides, the gap in r²SCAN with a U missed measured ones by 0.5 eV on average, and was about as often too wide as too narrow.", "With spin–orbit coupling a gap in r²SCAN+U is usually too narrow, so it needn't be nearer the real one than the gap without.", "r²SCAN+U can choose the wrong magnetic order, or give one to a crystal that really has none."], "structure": {"cell": {"a": 5.365, "b": 5.517, "c": 9.329, "beta": 124.92}, "sites": [["Co", "2a", 0, 0, 0], ["Fe", "2d", 0.5, 0, 0.5], ["Cm", "4e", 0.2371, 0.0539, 0.7498], ["O", "4e", 0.1558, 0.2114, 0.4546], ["O", "4e", 0.2441, 0.7034, 0.4549], ["O", "4e", 0.331, 0.0203, 0.2456]], "relaxed_in": "r²SCAN+U (U = 2.3 eV on Co and 2.5 eV on Fe)", "starting_structure": "a guess, made by putting other elements into another crystal's structure, with its cell estimated from like compounds, by learned potentials and a fit to DFT's volumes"}, "values": {"filled_shells": {"Co 3d": {"electrons_per_atom": 7.1, "centre_eV": -2.86, "lower_mark_eV": -5.1, "upper_mark_eV": -1.0}, "Fe 3d": {"electrons_per_atom": 5.7, "centre_eV": -6.01, "lower_mark_eV": -7.1, "upper_mark_eV": -2.0}, "Cm 6d": {"electrons_per_atom": 1.2, "centre_eV": -3.59, "lower_mark_eV": -5.7, "upper_mark_eV": -1.2}, "Cm 5f": {"electrons_per_atom": 7.1, "centre_eV": -1.08, "lower_mark_eV": -2.4, "upper_mark_eV": -0.4}, "O 2p": {"electrons_per_atom": 5.0, "centre_eV": -3.08, "lower_mark_eV": -5.5, "upper_mark_eV": -0.9}}, "shares_within_0.3_eV_of_the_valence_band_top_percent": {"Cm 5f": 55, "O 2p": 36, "Co 3d": 5, "Cm 6d": 2, "Fe 3d": 1, "the rest": 2}, "shares_within_0.3_eV_of_the_conduction_band_bottom_percent": {"Fe 3d": 53, "Co 3d": 36, "O 2p": 5, "Cm 6d": 2, "Cm 5f": 1, "the rest": 3}, "shares_of_the_highest_filled_state_percent": {"Cm 5f": 46, "O 2p": 44, "Co 3d": 7, "Cm 6d": 1, "Fe 3d": 1, "the rest": 1}, "shares_of_the_lowest_empty_state_percent": {"Fe 3d": 52, "Co 3d": 38, "O 2p": 3, "Cm 6d": 3, "Cm 5f": 1, "the rest": 3}, "other_spins_edge_below_the_valence_band_top_eV": 0.46, "other_spins_edge_above_the_conduction_band_bottom_eV": 0.43, "top_and_bottom_have_opposite_spins": false}, "ground_state": {"method": "r²SCAN+U", "program": "our DFT code", "energy_above_hull_meV_per_atom": 5, "magnetic_order": "ferrimagnetic"}, "run_times": {"this_property": ["Our DFT code, r²SCAN+U single point with density of states (20 atoms, 100 k-points, 880-point k-mesh for the density of states, spin-polarised): 3.4 min on 16 vCPUs (Intel Xeon)."]}}